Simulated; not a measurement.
{"formula": "LiTlCaF6", "space_group": "P4_2nm", "property": "band gap", "method": {"name": "HSE06, without phonons or spin–orbit coupling, but for the values that name the coupling", "program": "dft"}, "notes": ["The change that spin–orbit coupling makes to the gap is from HSE06 made self-consistent with it."], "values": {"band_gap_eV": 5.61, "gap_type": "indirect", "valence_top_at": "R", "conduction_bottom_at": "Γ", "least_direct_gap_eV": 5.75, "least_direct_gap_at": "Γ", "band_gap_with_spin_orbit_eV": 5.58, "least_direct_gap_with_spin_orbit_eV": 5.73}, "structure": {"cell": {"a": 5, "c": 10.115}, "sites": [["Li", "2a", 0, 0, 0], ["Tl", "2a", 0, 0, 0.3339], ["Ca", "2a", 0, 0, 0.667], ["F", "4c", 0.1853, 0.1853, 0.1619], ["F", "4c", 0.1937, 0.1937, 0.8427], ["F", "4c", 0.2055, 0.2055, 0.4946]], "relaxed_in": "r²SCAN", "starting_structure": "a calculated one from the Alexandria database"}, "ground_state": {"method": "r²SCAN", "program": "dft", "energy_above_hull_meV_per_atom": 65, "band_gap_eV": 4.3, "band_gap_with_spin_orbit_eV": 4.27, "magnetic_order": "none"}, "notes_on_the_results": {"on_the_method": {"known_error": "In our tests on ten ionic halides to which it gave 4 to 6 eV, HSE06 was 1.1 to 2.6 eV narrower than the measured band gap."}}, "run_times": {"this_property": ["HSE06 single point with band energies, 2 runs (18 atoms): 11 s (18 k-points, bands at 4 k-points) and 19 s (16 k-points, bands at 2 k-points) on 16 vCPUs (Intel Xeon).", "HSE06+SOC single point with band energies (18 atoms, 16 k-points, bands at 2 k-points): 2.3 min on 16 vCPUs (Intel Xeon).", "Together these used 45 vCPU-minutes."]}}